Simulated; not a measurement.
{"formula": "Sr2SmCu2NbO8", "space_group": "I4/mcm", "property": "magnetic ordering temperature, exchange couplings and magnons", "method": {"name": "r²SCAN linear response, with a classical Monte Carlo", "program": "Our DFT code and UppASD 6.0.2"}, "notes": ["These values belong to the calculated collinear order, which may well not be the real one, and another order would have others.", "The spins are turned slightly, with all the electrons free to relax, and the energy is mapped on E = −Σ J e·e over pairs of unit vectors, so a positive J favours parallel spins.", "The response leaves out the U with which the crystal was relaxed.", "The Curie–Weiss temperature is much rougher than an ordering temperature, and can have the wrong sign where couplings compete.", "A coupling's neighbours are the number of such pairs that an atom of its first site has, on average.", "With the same couplings, quantum spins S would have mean-field and Curie–Weiss temperatures (S + 1)/S times as large as these classical ones.", "The remaining notes are on the crystal's structure and ground state.", "Sm is calculated as trivalent, with its 4f electrons held in the core, so their moment and levels are left out. Its PAW file is pslibrary's, regenerated with an added f projector that was set by agreement with VASP.", "Sm's empty 4f level may really lie below the conduction band, and narrow the gap.", "In our tests on ten oxides and oxychlorides of divalent Cu, the gap in r²SCAN with a U missed measured ones by 0.4 eV on average, and was from 1.0 too narrow to 0.4 too wide.", "r²SCAN+U can choose the wrong magnetic order, or give one to a crystal that really has none."], "caution": "Some of these results are doubtful; see the notes after them.", "structure": {"cell": {"a": 5.478, "c": 23.345}, "sites": [["Sr", "8g", 0, 0.5, 0.0997], ["Sm", "4b", 0, 0.5, 0.25], ["Cu", "8f", 0, 0, 0.1785], ["Nb", "4c", 0, 0, 0], ["O", "8f", 0, 0, 0.0834], ["O", "8h", 0.1845, 0.6845, 0], ["O", "16l", 0.247, 0.747, 0.3142]], "relaxed_in": "r²SCAN+U (U = 3 eV on Cu)", "starting_structure": "a calculated one from the Materials Project"}, "values": {"neel_temperature_without_4f_moments_K": 255, "mean_field_temperature_without_4f_moments_K": 424, "curie_weiss_temperature_without_4f_moments_K": -325, "model_keeps_the_order": true, "magnon_bandwidth_meV": 439, "fastest_magnon_speed_km_per_s": 150, "mean_spins_with_what_they_induce_μB": {"Cu": 0.65}, "chief_couplings": [{"pair": "Cu–Cu", "distance_Å": 3.34, "neighbours": 1, "spins": "opposed", "J_meV": -2.7}, {"pair": "Cu–Cu", "distance_Å": 3.87, "neighbours": 4, "spins": "opposed", "J_meV": -20.9}, {"pair": "Cu–Cu", "distance_Å": 5.11, "neighbours": 4, "spins": "parallel", "J_meV": 0.6}, {"pair": "Cu–Cu", "distance_Å": 5.48, "neighbours": 4, "spins": "parallel", "J_meV": 5.5}, {"pair": "Cu–Cu", "distance_Å": 7.75, "neighbours": 4, "spins": "parallel", "J_meV": -3.5}, {"pair": "Cu–Cu", "distance_Å": 8.66, "neighbours": 8, "spins": "opposed", "J_meV": -1.2}, {"pair": "Cu–Cu", "distance_Å": 9.19, "neighbours": 4, "spins": "opposed", "J_meV": 0.02}, {"pair": "Cu–Cu", "distance_Å": 10.96, "neighbours": 4, "spins": "parallel", "J_meV": 1.2}]}, "ground_state": {"method": "r²SCAN+U", "program": "our DFT code", "energy_above_hull_meV_per_atom": 0, "magnetic_order_without_4f_moments": "antiferromagnetic"}, "notes_on_the_results": {"notes": ["In this calculation it is an insulator. The 4f spins of Sm are left out, since those electrons are held in the core. So these results are for the other spins alone. In the real crystal the 4f spins couple to those, which can change the order, its temperature and its magnons, most where the other spins' own couplings are weak.", "All of one atom's couplings add up to: Cu +109 meV. In such a sum each counts as positive where it favours this order. The model fades them out between 7 and 14 Å, and each sum is of the faded ones, though the chief couplings are given whole. In the model, parallel spins lie 97 meV per spin above this order, with the structure held.", "Cooled in UppASD, the model ends in another collinear order, 0.08 meV per spin below this order. That gain is only 0.1% of the cooled state's energy. In that state the Cu–Cu pairs at 8.34 Å that are parallel in this order have a mean cosine of −1.00, and the Cu–Cu pairs at 9.19 Å that are opposed in this order have a mean cosine of +1.00. It differs only in how its layers are stacked, so it counts as the same.", "In one direction its order has next to no stiffness, since its layers or chains are hardly coupled or since couplings cancel, and a lone layer or chain of such spins never quite orders. So the Monte Carlo's figure is only an estimate: the temperature at which the order spreads across the finite sample that was simulated, or across one of its layers. Whether and where the real crystal orders would depend on its anisotropy and on quantum fluctuations, which are left out.", "The magnons are from linear spin-wave theory without anisotropy. The long waves' speed in the slowest direction couldn't be settled.", "The response is on a k-mesh of 72 points, with a smearing of 0.05 eV.", "On Cu, r²SCAN's magnons are probably too high, as Sr₂CuO₂Cl₂'s are by nearly half."]}, "run_times": {"this_property": ["Our DFT code, r²SCAN single point (28 atoms, 75 k-points, spin-polarised, light settings): 20 s on 16 vCPUs (AMD EPYC).", "Our DFT code, r²SCAN single point with exchange couplings (28 atoms, 72 k-points, spin-polarised): 1.8 min on 16 vCPUs (Intel Xeon).", "UppASD, classical Heisenberg Monte Carlo temperature scan with the model's ground state and spin waves (4 spins and 248 couplings per cell, supercells of some thousands of spins): 6.2 min on 2 vCPUs (AMD EPYC).", "Together these used 46 vCPU-minutes."]}}